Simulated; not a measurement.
{"subject": "A step of wet etching: the Ge–Si bond of GeH(SiH₃)(OH)–SiH₃, attacked in water by ClO⁻, as an oxidant, with 3 further water molecules", "context": "The cluster is a free molecule that stands for one site of SiGe, with no lattice to hold it. The etchant is met in alkaline hypochlorite. Clusters and etchants are crossed systematically, so this needn't be a workable etch, and one step's rate isn't a film's etch rate.", "cluster_smiles": "[OH][GeH:1]([SiH3])[SiH3:2]", "etchant_smiles": "[O-:3][Cl:4]", "numbered_atoms": "1 is the centre, 2 leaves it, and 3 or an atom like it attacks, and parts from 4. Protons on N, O, S and halogens are free to move, so the names are of the starting forms.", "total_charge": -1, "method": {"search": "A learned potential (OrbMol-v2), with a correction for the solvent that we fitted to DFT, searched at random for the complexes, intermediates and saddles, with protons passing directly or by way of the other molecules. It kept only paths on which the named etchant breaks the named bond, though a water may bind the centre too, and which leave the cluster's other bonds whole. So an attack by another of the molecules, on another bond or on a capping group may be faster. Most of that search ran on a quicker network that we taught to copy the potential, which then refined the lowest. All structures are closed shells, so no path by way of radicals, or of the solid's own electrons and holes, was searched.", "structures_and_vibrations": "B3LYP-D4 in PySCF, in a C-PCM continuum of water with SMD's radii (but at least 2 Å for metals), then converged the lowest candidates, followed each saddle downhill to both its ends by relaxations in short steps, and gave the vibrations, by differences of its forces. Its basis is def2-SVP on H to F, and def2-TZVP on heavier atoms without the main groups' f functions, with diffuse functions on N, chalcogens and halogens. Every structure, vibration and energy here is from DFT or beyond. ", "energies": "Final energies are single points by PySCF, in the def2-TZVPD basis with density fitting, in SMD's continuum of water at 25 °C, with SMD18's radii for Br and I and at least 2 Å for each metal. Elements past Kr have def2's scalar-relativistic core potentials, and there is no other relativity, no spin–orbit coupling and no counterpoise correction. The second continuum is C-PCM, with 1.2 times the van der Waals radii (1.32 Å for H, and at least 2.4 Å for metals) and no surface tensions. The values in a vacuum are on the same structures. There most ions with two or more negative charges don't bind their last electrons, which only the basis holds in. CCSD(T) is a composite estimate of its basis limit in a vacuum, with ωB97M-V's solvation energy added: Hartree–Fock in quadruple zeta, MP2's correlation extrapolated from triple and quadruple zeta (both by PySCF), and Psi4's DLPNO-CCSD(T) less its local MP2 in triple zeta, with its normal cut-offs, but for a tight one on pairs and looser ones on triples. The bases are jun-cc-pV(n+d)Z for H, B to F and Al to Cl, cc-pwCVnZ for the d block, and aug-cc-pwCVnZ less its highest diffuse shell for the heavier p block, with core potentials from Cu on. The d block's outer cores and the heavier p block's d shells are correlated, and other cores are frozen. On 14 small reactions of ours, the local approximation was 0.014 eV (0.6% of their mean size) from canonical CCSD(T) on average, and at most 0.04 eV (3%), and bound every complex a little too weakly.", "charges_and_bond_orders": "Charges, Wiberg's bond orders (both in intrinsic atomic orbitals) and frontier levels are ωB97M-V's in SMD. Atoms are numbered by their lines in that point's own structure, and angles are in degrees.", "free_energies": "A free energy adds to each method's energy the zero-point and thermal terms of a rigid rotor and harmonic oscillator, with Grimme's free-rotor entropy for soft modes, at 1 mol/L. Each state is the lowest arrangement that was found for it, with no symmetry number or entropy of conformers, so values are for one bond. Changes of conformer and of hydrogen bonds, the moves of protons away from an intermediate's centre or within the reactants' and products' complexes, and a metal's uptake of water are all taken to be fast.", "barriers_and_rates": "The barrier is the largest rise in free energy along the path, from the separate reactants, their complex, or any intermediate that is reached before that rise's top. B3LYP-D4, with estimated thermal terms, judges which minima off the path are so reached. But where such a minimum seemed deep enough to raise the barrier, and its way in lay within about 30 kJ/mol of that top, ωB97M-V at 25 °C settles it for all methods. Every method's barrier is along the path that is lowest by ωB97M-V, which needn't be its own lowest. Rates are Eyring's, with no tunnelling or recrossing. The continuum is that of pure water at 25 °C at every temperature, which is a rough stand-in for a hot or concentrated bath, and its own entropy is counted in the energy. Bringing molecules together costs a gas's entropy here, so a barrier from the separate reactants probably grows too fast with temperature, by roughly 15 kJ/mol in 100 K, and these rates give no reliable activation energy."}, "known_errors": "These calculations missed their check against measurements, in every method. On 31 measured rates of molecules in water, ωB97M-V's barriers are 13 kJ/mol (17%) off on average, which is over a hundredfold in rate. It orders 49 of 53 clearly different pairs of molecules' rates rightly, but its differences are about as far off as the measured ones are large. Against 19 etch rates of Si, Ge and their compounds, each taken as one site's barrier, it's 27 kJ/mol (30%) off, and orders only 16 of 21 clear pairs rightly, so it doesn't predict selectivities. Its 22 activation energies are 30 kJ/mol (51%) too low on average. No molecule tested an oxidation, fluoride's attack on Si, or any bond of Si or Ge but Si–O, and nothing tested HfO₂, ZrO₂, a low-k film or any III–V compound but AlN. For bonds of Ge, ωB97M-V rightly makes SiGe slower than Si in TMAH, but with a barrier 40 kJ/mol (46%) too high. That of Ge in H₂O₂ is 57 (83%) too high, which wrongly makes it slower than Si there, though it really etches far faster. The products' complex is the lowest oxidised form that was found, which may lie further steps beyond the last saddle. The search sought only the transfer of the oxidant's O, and not of its Cl, which may be much faster. In our own tests, three new searches in place of the one, with an earlier and less thorough way of following them up, moved 102 barriers by 4 kJ/mol (6%) on average, 13 of them by over 10, and by at most 26. Converging and vibrating the structures again in a triple-zeta basis on every atom moved 21 smaller cases' barriers by 1.2 kJ/mol (1.4%) on average, and by at most 4. The forces leave out the grid's response. Adding it, on a finer grid, moved 34 structures' free energies by 0.3 kJ/mol on average (0.4% of a typical barrier), and by at most 3.", "separate_reactants": {"about": "The zero of every level is the cluster alone at 1 mol/L, and the etchant together with its waters at 1 mol/L, each in the continuum.", "cluster": {"centre": "Ge2", "centre's_charge": 0.5, "centre's_neighbours": [{"atoms": "Ge2–Si4", "group": "SiH₃, which leaves", "length_ang": 2.402, "bond_order": 0.96, "charge": 0.42}, {"atoms": "Ge2–O1", "group": "OH", "length_ang": 1.845, "bond_order": 0.73, "charge": -0.89, "hydrogen_bonds_accepted": 0, "angle_from_the_leaving_atom": 108}, {"atoms": "Ge2–Si3", "group": "SiH₃", "length_ang": 2.402, "bond_order": 0.96, "charge": 0.42, "angle_from_the_leaving_atom": 115}, {"atoms": "Ge2–H6", "group": "H", "length_ang": 1.542, "bond_order": 0.95, "charge": -0.08, "angle_from_the_leaving_atom": 112}], "highest_filled_eV": -9.269, "lowest_empty_eV": 0.856}, "etchant_with_its_waters": {"molecules": "OCl⁻ + 3 H₂O", "highest_filled_eV": -9.177, "imaginary_modes_counted_as_real_per_cm": ["35i"]}}, "mechanism": "oxidation in several steps", "lowest_path_found": [{"point": "the reactants' complex", "molecules": "GeSi₂H₈O + OCl⁻ + 3 H₂O", "free_energy_at_25_C_kJ_per_mol": {"ωB97M-V": 21.6, "PBE0-D3(BJ)": 18.0, "r²SCAN-D4": 16.2, "LC-ωPBE-D3(BJ)": 22.9, "ωB97M-V in C-PCM": 21.5}, "energy_without_thermal_terms_by_ωB97M-V_kJ_per_mol": -42.7, "centre": "Ge2", "centre's_charge": 0.49, "centre's_neighbours": [{"atoms": "Ge2–Si4", "group": "SiH₃, which leaves", "length_ang": 2.403, "bond_order": 0.96, "charge": 0.4}, {"atoms": "Ge2–O1", "group": "OH", "length_ang": 1.832, "bond_order": 0.75, "charge": -0.88, "hydrogen_bonds_accepted": 1, "angle_from_the_leaving_atom": 108}, {"atoms": "Ge2–Si3", "group": "SiH₃", "length_ang": 2.401, "bond_order": 0.96, "charge": 0.42, "angle_from_the_leaving_atom": 115}, {"atoms": "Ge2–H11", "group": "H", "length_ang": 1.544, "bond_order": 0.95, "charge": -0.08, "angle_from_the_leaving_atom": 112}]}, {"point": "saddle 1", "what": "Between the two ends of its descents, Si4–O5 forms.", "unstable_mode_per_cm": "75i", "that_mode_mostly_changes": ["Si4–O5"], "free_energy_at_25_C_kJ_per_mol": {"ωB97M-V": 39.9, "PBE0-D3(BJ)": 40.9, "r²SCAN-D4": 35.6, "LC-ωPBE-D3(BJ)": 46.2, "ωB97M-V in C-PCM": 33.6}, "energy_without_thermal_terms_by_ωB97M-V_kJ_per_mol": -38.8, "centre": "Ge2", "centre's_charge": 0.46, "centre's_neighbours": [{"atoms": "Ge2–Si4", "group": "SiH₃(O), which leaves", "length_ang": 2.402, "bond_order": 0.94, "charge": 0.46}, {"atoms": "Ge2–O1", "group": "OH", "length_ang": 1.844, "bond_order": 0.73, "charge": -0.86, "hydrogen_bonds_accepted": 1, "angle_from_the_leaving_atom": 119}, {"atoms": "Ge2–Si3", "group": "SiH₃", "length_ang": 2.4, "bond_order": 0.98, "charge": 0.41, "angle_from_the_leaving_atom": 113}, {"atoms": "Ge2–H11", "group": "H", "length_ang": 1.555, "bond_order": 0.93, "charge": -0.11, "angle_from_the_leaving_atom": 108}], "other_changing_bonds": [{"atoms": "Si4–O5", "length_ang": 2.326, "bond_order": 0.16}]}, {"point": "intermediate 1", "what": "an intermediate with the bond whole", "molecules": "GeSi₂H₈O₂Cl⁻ + 3 H₂O", "free_energy_at_25_C_kJ_per_mol": {"ωB97M-V": 32.2, "PBE0-D3(BJ)": 31.9, "r²SCAN-D4": 21.4, "LC-ωPBE-D3(BJ)": 44.0, "ωB97M-V in C-PCM": 23.8}, "energy_without_thermal_terms_by_ωB97M-V_kJ_per_mol": -42.5, "centre": "Ge2", "centre's_charge": 0.41, "centre's_neighbours": [{"atoms": "Ge2–Si4", "group": "SiH₃(O), which leaves", "length_ang": 2.419, "bond_order": 0.88, "charge": 0.56}, {"atoms": "Ge2–O1", "group": "OH", "length_ang": 1.86, "bond_order": 0.69, "charge": -0.86, "hydrogen_bonds_accepted": 1, "angle_from_the_leaving_atom": 124}, {"atoms": "Ge2–Si3", "group": "SiH₃", "length_ang": 2.403, "bond_order": 0.98, "charge": 0.41, "angle_from_the_leaving_atom": 112}, {"atoms": "Ge2–H11", "group": "H", "length_ang": 1.557, "bond_order": 0.92, "charge": -0.11, "angle_from_the_leaving_atom": 107}]}, {"point": "saddle 2", "what": "Between the two ends of its descents, Ge2–O5 forms, Ge2–Si4 breaks and O5–Cl6 breaks.", "unstable_mode_per_cm": "285i", "that_mode_mostly_changes": ["O5–Cl6", "Ge2–O5", "Si4–O5"], "free_energy_at_25_C_kJ_per_mol": {"ωB97M-V": 44.9, "PBE0-D3(BJ)": 36.8, "r²SCAN-D4": 14.7, "LC-ωPBE-D3(BJ)": 66.3, "ωB97M-V in C-PCM": 36.9}, "energy_without_thermal_terms_by_ωB97M-V_kJ_per_mol": -28.6, "centre": "Ge2", "centre's_charge": 0.4, "centre's_neighbours": [{"atoms": "Ge2–Si4", "group": "SiH₃(O), which leaves", "length_ang": 2.468, "bond_order": 0.77, "charge": 0.63}, {"atoms": "Ge2–O1", "group": "OH", "length_ang": 1.861, "bond_order": 0.68, "charge": -0.86, "hydrogen_bonds_accepted": 1, "angle_from_the_leaving_atom": 127}, {"atoms": "Ge2–Si3", "group": "SiH₃", "length_ang": 2.404, "bond_order": 0.98, "charge": 0.4, "angle_from_the_leaving_atom": 110}, {"atoms": "Ge2–O5", "group": "O(Cl)(Si)", "length_ang": 2.827, "bond_order": 0.1, "charge": -0.69, "hydrogen_bonds_accepted": 2, "angle_from_the_leaving_atom": 39}, {"atoms": "Ge2–H11", "group": "H", "length_ang": 1.559, "bond_order": 0.92, "charge": -0.11, "angle_from_the_leaving_atom": 104}], "other_changing_bonds": [{"atoms": "Si4–O5", "length_ang": 1.82, "bond_order": 0.42}, {"atoms": "O5–Cl6", "length_ang": 1.835, "bond_order": 0.86}]}, {"point": "the products' complex", "molecules": "GeSi₂H₈O₂ + Cl⁻ + 3 H₂O", "free_energy_at_25_C_kJ_per_mol": {"ωB97M-V": -410.1, "PBE0-D3(BJ)": -389.5, "r²SCAN-D4": -401.5, "LC-ωPBE-D3(BJ)": -400.8, "ωB97M-V in C-PCM": -415.4}, "energy_without_thermal_terms_by_ωB97M-V_kJ_per_mol": -489.6, "centre": "Ge2", "centre's_charge": 1.0, "centre's_neighbours": [{"atoms": "Ge2–Si4", "group": "SiH₃(O), which leaves", "length_ang": 3.19, "bond_order": 0, "charge": 1.01}, {"atoms": "Ge2–O1", "group": "OH", "length_ang": 1.805, "bond_order": 0.78, "charge": -0.86, "hydrogen_bonds_accepted": 1}, {"atoms": "Ge2–Si3", "group": "SiH₃", "length_ang": 2.395, "bond_order": 0.94, "charge": 0.43}, {"atoms": "Ge2–O5", "group": "O(Si)", "length_ang": 1.83, "bond_order": 0.68, "charge": -0.97, "hydrogen_bonds_accepted": 1}, {"atoms": "Ge2–H11", "group": "H", "length_ang": 1.536, "bond_order": 0.92, "charge": -0.09}]}], "barrier": {"at_25_C_kJ_per_mol": {"ωB97M-V": 44.9, "PBE0-D3(BJ)": 40.9, "r²SCAN-D4": 35.6, "LC-ωPBE-D3(BJ)": 66.3, "ωB97M-V in C-PCM": 36.9}, "range_over_the_methods_kJ_per_mol": 30.7, "that_range_as_percent_of_ωB97M-V's_barrier": 68, "by_ωB97M-V_it_runs": "from the separate reactants to saddle 2", "its_parts_by_ωB97M-V_kJ_per_mol": {"energy_in_a_vacuum": -98.3, "the_continuum": 69.7, "zero_point_energy": 12.6, "thermal_enthalpy": -4.1, "minus_T_times_entropy": 65.0}, "the_same_rise_by_the_structures'_B3LYP-D4_kJ_per_mol": 39.7}, "rates": [{"celsius": 25, "barrier_by_ωB97M-V_kJ_per_mol": 44.9, "log10_of_the_rate_per_second_with_1_mol_per_L_of_etchant": {"ωB97M-V": 4.9, "PBE0-D3(BJ)": 5.6, "r²SCAN-D4": 6.6, "LC-ωPBE-D3(BJ)": 1.2, "ωB97M-V in C-PCM": 6.3}, "log10_of_the_dilute_rate_constant_from_the_separate_reactants_by_ωB97M-V_L_per_mol_s": 4.9}, {"celsius": 80, "barrier_by_ωB97M-V_kJ_per_mol": 56.3, "log10_of_the_rate_per_second_with_1_mol_per_L_of_etchant": {"ωB97M-V": 4.5, "PBE0-D3(BJ)": 5.0, "r²SCAN-D4": 5.8, "LC-ωPBE-D3(BJ)": 1.4, "ωB97M-V in C-PCM": 5.7}}], "another_path": {"mechanism": "oxidation in one step", "points": ["the reactants' complex", {"point": "saddle 3", "what": "Between the two ends of its descents, Ge2–O5 forms, Si4–O5 forms, Ge2–Si4 breaks and O5–Cl6 breaks.", "unstable_mode_per_cm": "274i", "that_mode_mostly_changes": ["O5–Cl6", "Ge2–O5", "Si4–O5"], "free_energy_at_25_C_kJ_per_mol": {"ωB97M-V": 51.7, "PBE0-D3(BJ)": 45.3, "r²SCAN-D4": 24.5, "LC-ωPBE-D3(BJ)": 73.2, "ωB97M-V in C-PCM": 44.3}, "energy_without_thermal_terms_by_ωB97M-V_kJ_per_mol": -18.7, "centre": "Ge2", "centre's_charge": 0.44, "centre's_neighbours": [{"atoms": "Ge2–Si4", "group": "SiH₃(O), which leaves", "length_ang": 2.495, "bond_order": 0.77, "charge": 0.6}, {"atoms": "Ge2–O1", "group": "OH", "length_ang": 1.845, "bond_order": 0.73, "charge": -0.92, "hydrogen_bonds_accepted": 0, "angle_from_the_leaving_atom": 119}, {"atoms": "Ge2–Si3", "group": "SiH₃", "length_ang": 2.404, "bond_order": 0.96, "charge": 0.4, "angle_from_the_leaving_atom": 106}, {"atoms": "Ge2–O5", "group": "O(Cl)(Si)", "length_ang": 2.782, "bond_order": 0.1, "charge": -0.69, "hydrogen_bonds_accepted": 2, "angle_from_the_leaving_atom": 41}, {"atoms": "Ge2–H11", "group": "H", "length_ang": 1.559, "bond_order": 0.92, "charge": -0.12, "angle_from_the_leaving_atom": 115}], "other_changing_bonds": [{"atoms": "Si4–O5", "length_ang": 1.853, "bond_order": 0.4}, {"atoms": "O5–Cl6", "length_ang": 1.826, "bond_order": 0.87}]}, "the products' complex"], "barrier_at_25_C_kJ_per_mol": {"ωB97M-V": 51.7, "PBE0-D3(BJ)": 45.3, "r²SCAN-D4": 24.5, "LC-ωPBE-D3(BJ)": 73.2, "ωB97M-V in C-PCM": 44.3}}, "net_reaction": {"about": "That bond's reaction with the neutral reagent, between separate molecules in the continuum with no explicit water, each at 1 mol/L but for water, which is pure. The path's own products may differ from these, as by taking up water. Against eight measured equilibria, ωB97M-V's net reactions are 28 kJ/mol (109%) too favourable for the four in which HF replaces a borate's OH, and 6 (47%) off on average for the rest.", "smiles": "OCl + [OH][GeH]([SiH3])[SiH3] >> Cl + [OH][GeH]([SiH3])[O][SiH3]", "free_energy_at_25_C_kJ_per_mol": {"ωB97M-V": -362.3, "PBE0-D3(BJ)": -341.8, "r²SCAN-D4": -355.7, "LC-ωPBE-D3(BJ)": -360.2, "CCSD(T)": -363.8, "ωB97M-V in C-PCM": -364.5}, "energy_without_thermal_terms_by_ωB97M-V_kJ_per_mol": -367.7}, "other_saddles_or_held_points": {"about": "These are the structures' own B3LYP-D4 energies, with no thermal terms, above the reactants' complex. None is on the paths above.", "list": [{"between": ["the products' complex", "an adduct"], "is_a_saddle": true, "energy_kJ_per_mol": 23.2, "changing_bonds_ang": ["Ge–Si 2.39", "Si–O 2.35"]}, {"between": ["intermediate 1", "an adduct"], "is_a_saddle": true, "energy_kJ_per_mol": 24.4, "changing_bonds_ang": ["Ge–O 3.08", "Si–O 2.59"]}]}, "starts_in_the_search": 9037, "series": ["Ge(SiH₃)–SiH₃, with H or OH on the centre, in which what changes is the number of OH groups on the centre", "GeH(SiH₃)(OH)–SiH₃ with each etchant"], "structures_ang": {"the separate cluster": ["O -0.062 -1.923 1.148", "Ge 0.509 -0.267 0.570", "Si -1.205 1.333 1.089", "Si 1.058 -0.444 -1.761", "H -0.868 -2.200 0.685", "H 1.766 -0.060 1.440", "H -2.443 0.994 0.341", "H -0.759 2.695 0.695", "H -1.500 1.316 2.546", "H -0.163 -0.792 -2.533", "H 1.589 0.853 -2.253", "H 2.079 -1.503 -1.968"], "the reactants' complex": ["O 0.523 1.443 0.933", "Ge -1.066 0.654 1.392", "Si -2.782 1.565 -0.018", "Si -0.794 -1.727 1.222", "O 1.190 0.528 -1.449", "Cl 2.033 1.702 -2.346", "O 2.896 -1.257 -0.494", "O 2.687 0.047 1.997", "O -0.591 -0.679 -3.011", "H 0.781 1.156 0.004", "H -1.265 1.098 2.858", "H -2.759 3.050 0.041", "H -2.569 1.141 -1.427", "H -4.115 1.083 0.428", "H 0.140 -2.228 2.262", "H -2.111 -2.394 1.397", "H -0.255 -2.073 -0.117", "H 2.427 -2.105 -0.501", "H 2.252 -0.603 -0.904", "H 2.843 -0.493 1.190", "H 1.920 0.606 1.733", "H -1.451 -0.306 -2.766", "H 0.066 -0.206 -2.424"], "saddle 1": ["O -1.500 -1.178 -0.091", "Ge 0.282 -1.519 -0.420", "Si 1.192 -1.992 1.750", "Si 1.573 0.097 -1.642", "O -0.089 1.616 -1.058", "Cl 0.214 3.147 -1.739", "O -2.333 0.634 -2.006", "O -1.846 0.165 2.281", "O 0.177 1.967 1.572", "H -1.894 -0.611 -0.795", "H 0.272 -2.833 -1.250", "H 1.475 -0.737 2.492", "H 2.469 -2.739 1.592", "H 0.254 -2.822 2.551", "H 2.656 -0.920 -1.975", "H 2.369 1.093 -0.887", "H 1.137 0.497 -3.002", "H -3.075 1.166 -1.681", "H -1.508 1.102 -1.678", "H -1.146 0.842 2.144", "H -1.799 -0.358 1.445", "H 0.097 1.829 0.584", "H 1.021 1.556 1.812"], "intermediate 1": ["O -1.600 -0.774 0.198", "Ge 0.074 -1.481 -0.198", "Si 0.988 -1.928 1.979", "Si 1.685 -0.381 -1.629", "O 0.516 1.156 -1.558", "Cl 1.035 2.547 -2.457", "O -2.146 0.854 -2.002", "O -1.568 0.806 2.359", "O 0.455 2.249 1.040", "H -1.929 -0.231 -0.555", "H -0.255 -2.851 -0.863", "H -0.014 -2.596 2.853", "H 1.419 -0.669 2.640", "H 2.171 -2.821 1.860", "H 2.434 -1.737 -1.489", "H 2.797 0.451 -1.084", "H 1.581 -0.416 -3.116", "H -2.584 1.680 -1.746", "H -1.176 1.037 -1.909", "H -1.662 0.210 1.565", "H -2.411 1.278 2.423", "H 0.447 1.829 0.153", "H -0.257 1.789 1.537"], "saddle 2": ["O 1.282 0.319 1.268", "Ge 1.248 -0.529 -0.389", "Si 0.623 -2.779 0.182", "Si 0.020 0.208 -2.398", "O -0.670 1.385 -1.193", "Cl -1.912 2.584 -1.815", "O -0.737 -0.314 2.919", "O 0.815 2.980 0.510", "O -2.412 0.158 0.713", "H 1.211 1.292 1.147", "H 2.744 -0.529 -0.828", "H 0.918 -3.698 -0.949", "H -0.829 -2.858 0.484", "H 1.374 -3.248 1.378", "H -1.307 -0.331 -2.820", "H 0.555 1.242 -3.333", "H 0.859 -0.977 -2.950", "H -0.634 -1.244 3.173", "H 0.059 -0.107 2.356", "H 0.248 2.510 -0.145", "H 0.194 3.431 1.102", "H -1.776 0.557 0.084", "H -1.874 -0.053 1.507"], "the products' complex": ["O -0.768 -1.105 1.319", "Ge 0.797 -1.442 0.485", "Si 2.651 -0.306 1.491", "Si 0.004 -1.308 -2.602", "O 0.604 -0.715 -1.183", "Cl -2.416 2.712 -0.116", "O 0.568 2.103 -1.053", "O -0.923 1.427 2.310", "O -2.901 -0.439 -0.413", "H -0.796 -0.194 1.715", "H 0.806 -2.965 0.286", "H 3.798 -0.360 0.553", "H 2.994 -0.988 2.762", "H 2.259 1.099 1.752", "H -0.834 -2.509 -2.353", "H -0.809 -0.253 -3.252", "H 1.120 -1.682 -3.506", "H 0.593 1.125 -1.098", "H -0.355 2.310 -0.787", "H -0.038 1.823 2.334", "H -1.388 1.900 1.578", "H -2.793 0.536 -0.374", "H -2.171 -0.770 0.155"], "saddle 3": ["O -1.545 1.492 0.425", "Ge -0.369 0.324 1.237", "Si -1.103 0.442 3.524", "Si -0.446 -2.088 0.604", "O -0.279 -1.263 -1.047", "Cl -0.355 -2.336 -2.522", "O 1.593 2.174 -2.433", "O 2.313 -0.263 -1.403", "O -1.009 1.162 -2.304", "H -1.412 1.497 -0.549", "H 1.036 0.987 1.115", "H -2.377 -0.308 3.693", "H -0.088 -0.159 4.431", "H -1.335 1.848 3.954", "H -1.799 -2.662 0.343", "H 0.670 -3.035 0.286", "H -0.417 -2.356 2.125", "H 1.737 2.836 -1.740", "H 1.944 1.329 -2.055", "H 2.743 -0.840 -2.052", "H 1.416 -0.650 -1.266", "H -0.131 1.597 -2.404", "H -0.788 0.270 -1.963"]}, "run_times": ["search by a learned potential (OrbMol-v2) plus a model of solvation, 4 runs (11 to 23 atoms): 15 to 1,178 s each on 16 vCPUs (AMD EPYC).", "convergence of saddles, with the descents to their ends, by B3LYP-D4 in C-PCM water, in PySCF, 5 runs (23 atoms): 278 to 957 s each on 8 vCPUs (AMD EPYC).", "relaxation of the lowest candidates by B3LYP-D4 in C-PCM water, in PySCF, 3 runs (23 atoms): 316 to 449 s each on 8 vCPUs (AMD EPYC).", "vibrations by B3LYP-D4 in C-PCM water, in PySCF, 7 runs (13 to 23 atoms): 101 to 1,071 s each on 16 vCPUs (AMD EPYC, Intel Xeon).", "def2-TZVPD single points in PySCF, in four functionals in SMD water, and in ωB97M-V also in C-PCM and a vacuum, 13 runs (2 to 23 atoms): 9 to 1,144 s each on 4 vCPUs (AMD EPYC, Intel Xeon).", "relaxation of the lowest candidates by B3LYP-D4 in C-PCM water, in PySCF, 5 runs (2 to 13 atoms): 16 to 219 s each on 4 vCPUs (AMD EPYC, Intel Xeon).", "vibrations by B3LYP-D4 in C-PCM water, in PySCF, 4 runs (2 to 12 atoms): 7 to 249 s each on 4 vCPUs (AMD EPYC).", "search by a learned potential (OrbMol-v2) plus a model of solvation, 2 runs (2 to 3 atoms): 9 to 51 s each on 4 vCPUs (AMD EPYC)."]}